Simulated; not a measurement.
{"formula": "C21H15BiO6", "space_group": "R3", "property": "band gap", "method": {"name": "HSE06, without phonons or spin–orbit coupling, but for the values that name the coupling", "program": "dft", "known_error": "In our tests on crystals of molecules or rare-gas atoms, HSE06's gap was 2 to 4.6 eV narrower than our G₀W₀'s and 3.8 narrower than one measured band gap, though 0.3 above one edge of absorption."}, "notes": ["The change that spin–orbit coupling makes to the gap is from HSE06 made self-consistent with it.", "Coordinates of k are in the reciprocal axes of the conventional cell."], "values": {"band_gap_eV": 4.38, "gap_type": "direct", "valence_top_at": "zone-boundary point k = (0.5, 0.5, 0)", "conduction_bottom_at": "zone-boundary point k = (0.5, 0.5, 0)", "least_direct_gap_eV": 4.38, "band_gap_with_spin_orbit_eV": 4.23, "gap_type_with_spin_orbit": "indirect, but nearly direct", "least_direct_gap_with_spin_orbit_eV": 4.25}, "structure": {"cell": {"a": 19.315, "c": 3.913}, "sites": [["H", "9b", 0.0129, 0.3964, -0.0032], ["H", "9b", 0.0436, 0.7886, 0.7795], ["H", "9b", 0.1138, 0.5383, 0.1072], ["H", "9b", 0.099, 0.705, 1], ["H", "9b", 0.1332, 0.4588, 0.5508], ["C", "9b", 0.0332, 0.5617, 0.3946], ["C", "9b", 0.0537, 0.5133, 0.2072], ["C", "9b", 0.1036, 0.3365, 0.4781], ["C", "9b", 0.1357, 0.7583, 0.8505], ["C", "9b", 0.1505, 0.0845, 0.2567], ["C", "9b", 0.1501, 0.4139, 0.5983], ["C", "9b", 0.2152, 0.7805, 0.7844], ["Bi", "3a", 0, 0, 0.5549], ["O", "9b", 0.0947, 0.0156, 0.1479], ["O", "9b", 0.1348, 0.1198, 0.487]], "relaxed_in": "r²SCAN+rVV10", "starting_structure": "a measured one from the Crystallography Open Database"}, "ground_state": {"method": "r²SCAN+rVV10", "program": "dft", "energy_above_hull_meV_per_atom": 173, "band_gap_eV": 3.65, "band_gap_with_spin_orbit_eV": 3.56, "magnetic_order": "none"}, "notes_on_the_results": {"notes": ["The conduction bands are as low at a point near k = (1, 0, 0.01), to within 0.01 eV.", "The remaining notes are on the crystal's structure and ground state.", "Its volume ends 7% smaller than in the measured structure from which it began. The calculation leaves out thermal and zero-point expansion."]}, "run_times": {"this_property": ["HSE06 single point with band energies, 2 runs (43 atoms, 20 k-points): 45 s (bands at 2 k-points) and 46 s (bands at 4 k-points) on 16 vCPUs (AMD EPYC).", "HSE06+SOC single point with band energies (43 atoms, 20 k-points, bands at 2 k-points): 3.6 min on 32 vCPUs (AMD EPYC).", "Together these used 2.3 vCPU-hours."]}}